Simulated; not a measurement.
{"formula": "CsRbMoS4", "space_group": "P2_1/m", "property": "effective masses", "method": {"name": "r²SCAN+rVV10 without spin–orbit coupling or phonons, as the bare bands' conductivity masses, averaged over each edge's carriers at 300 K", "program": "The DFT code and BoltzTraP2 26.3.1", "known_error": "In our tests against HSE06 with spin–orbit coupling, r²SCAN's mean masses were 8% off for the electrons of 12 semiconductors and 13% off for the holes of nine, which were mostly too light."}, "notes": ["A carrier's mass is the harmonic mean over directions.", "The distance to the next band is the least at one k-point, among the states within 0.1 eV of the edge.", "Values are capped at 50 mₑ. A heavier mass is only rough, and the interpolation's noise can make it far too light.", "Coordinates of k are in the reciprocal axes of the conventional cell.", "The remaining notes are on the crystal's structure and ground state.", "The gap in r²SCAN+rVV10 is typically 20 to 30% too narrow, by our tests."], "structure": {"cell": {"a": 6.658, "b": 7.036, "c": 9.823, "beta": 108.25}, "sites": [["Cs", "2e", 0.2714, 0.25, 0.3877], ["Rb", "2e", 0.6922, 0.25, 0.9885], ["Mo", "2e", 0.1141, 0.25, 0.7722], ["S", "2e", 0.1952, 0.25, 0.0081], ["S", "2e", 0.7706, 0.25, 0.6732], ["S", "4f", 0.2496, -0.0013, 0.7047]], "relaxed_in": "r²SCAN+rVV10", "starting_structure": "a calculated one from the Alexandria database"}, "values": {"electron_mass_mₑ": 2.8, "electron_masses_by_direction_mₑ": {"along b": 1.3, "at 3° from c": 4.6, "at 3° from the normal to the bc plane": 9.5}, "electron_density_of_states_mass_mₑ": 5.3, "effective_density_of_conduction_states_at_300_K_per_cm3": 3e+20, "conduction_bottom_at": "near k = (0.25, 0, 0.03)", "distance_to_the_next_conduction_band_eV": 0.0, "hole_mass_mₑ": 1.6, "hole_masses_by_direction_mₑ": {"along b": 0.84, "at 2° from a": 1.4, "at 2° from the normal to the ab plane": "over 50"}, "hole_density_of_states_mass_mₑ": 3.2, "effective_density_of_valence_states_at_300_K_per_cm3": 1.5e+20, "valence_top_at": "zone-boundary point k = (0.5, 0, −0.5)", "distance_to_the_next_valence_band_eV": 0.0}, "ground_state": {"method": "r²SCAN+rVV10", "program": "dft", "energy_above_hull_meV_per_atom": 5, "magnetic_order": "none"}, "notes_on_the_results": {"notes": ["Holes, whose edge lies at the zone-boundary point k = (0.5, 0, −0.5): 0.84 mₑ along b, 1.45 at 2° from a and 57 at 2° from the normal to the ab plane, with a harmonic mean of 1.58. Their density-of-states mass, with all bands and valleys, is 3.24 mₑ. At the edge's own wavevector, the next band lies 0.03 eV lower. Among the states within 0.1 eV of the edge, that vertical distance falls to zero."]}, "run_times": {"this_property": ["r²SCAN+rVV10 single point with band energies, 5 runs (14 atoms, 24 k-points): from 6 s (bands at 48 k-points) to 32 s (bands at 320 k-points) on 16 vCPUs, summing to 83 s.", "r²SCAN+rVV10 single point with band energies (14 atoms, 24 k-points, bands at 1 k-point): 17 s on 4 vCPUs (Intel Xeon).", "BoltzTraP2, band interpolation and Boltzmann transport (14 atoms, 9 bands, 547 irreducible k-points): 5 s on 4 vCPUs (AMD EPYC).", "Together these used 24 vCPU-minutes."]}}